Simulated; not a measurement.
{"formula": "Y2Al3", "space_group": "Cmce", "property": "Bader charges", "method": {"name": "r²SCAN, with Bader's analysis of the density", "program": "our DFT code", "known_error": "In our tests on over 100 crystals, our DFT code's and VASP's mean charges of an element differed by 0.01 e in the median, and by about 0.3 e at most, in perchlorates, where our DFT code's match a calculation with all the electrons."}, "notes": ["Sites are numbered by element in the order of the structure's list, and are given only where an element's atoms differ by 0.05 e or more.", "A Bader charge is not an oxidation state: in a salt it's usually smaller, and in an alloy it also counts how the atoms share the space.", "Our own script averages the atoms' charges, and gives any maximum of the density on a bond between two like atoms of a non-metal or metalloid to those atoms.", "Electrons between the atoms, as in an electride, count as an atom's unless the density has a maximum there."], "caution": "The crystal's structure or ground state is in some doubt; see the notes after the results.", "structure": {"cell": {"a": 5.61, "b": 10.265, "c": 7.901}, "sites": [["Y", "8f", 0, 0.1564, 0.402], ["Al", "4a", 0, 0, 0], ["Al", "8e", 0.25, 0.3992, 0.25]], "relaxed_in": "r²SCAN", "starting_structure": "a calculated one from the Alexandria database"}, "values": {"mean_charges_e": {"Y": 1.47, "Al": -0.98}, "charges_of_unlike_sites_e": {"Al1": -0.62, "Al2": -1.16}, "mean_basin_volumes_Å3": {"Y": 18.2, "Al": 25.8}}, "ground_state": {"method": "r²SCAN", "program": "our DFT code", "energy_above_hull_meV_per_atom": 59, "magnetic_order": "none"}, "notes_on_the_results": {"notes": ["The remaining notes are on the crystal's structure and ground state.", "Another structure of this formula, one from Alexandria in space group Fdd2, lies 14 meV per atom below the crystal."]}, "run_times": {"this_property": ["Our DFT code, r²SCAN single point with Bader charges (10 atoms, 400 k-points): 25 s on 4 vCPUs (Intel Xeon)."]}}